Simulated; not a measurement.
{"formula": "Cd3ZnTe4", "space_group": "P-43m", "property": "infrared spectrum", "method": {"name": "r²SCAN+rVV10, from the harmonic vibrations at Γ and the Born charges, with the response to a field in r²SCAN", "program": "dft", "known_error": "In our tests of r²SCAN on 200 measured infrared and Raman lines of 41 crystals, half of the frequencies were within 1.6% and nine in ten within 7%, soft ones worst, but no intensity was compared with a measurement."}, "notes": ["By symmetry, the optical modes are A1 + E, seen in Raman spectra alone; 4T2, seen in both Raman and infrared spectra; and 2T1, seen in neither.", "The lines are at their harmonic, transverse frequencies. Stability away from Γ wasn't calculated. Intensities are areas, averaged over directions and for a mole of the formula as it's written. A relative one has the largest as 100, and is null where symmetry forbids the line. Only the main shares of the kinetic energy are given. A line with no motion named may still stretch bonds.", "The values leave out spin–orbit coupling.", "The remaining notes are on the crystal's structure and ground state.", "The gap in r²SCAN+rVV10 is typically 20 to 30% too narrow, by our tests.", "With spin–orbit coupling a gap in r²SCAN+rVV10 is usually too narrow, so it needn't be nearer the real one than the gap without."], "values": {"infrared_active_lines": 4, "strongest_line_cm-1": 144, "its_intensity_km_per_mol": 499, "total_intensity_km_per_mol": 1009, "highest_polar_longitudinal_frequency_cm-1": 182, "lines": [{"frequency_cm-1": 34, "symmetry": "T1", "relative_intensity": null, "raman_active": false, "kinetic_energy": "Cd 59%, Te 41%"}, {"frequency_cm-1": 41, "symmetry": "T2", "relative_intensity": 0, "raman_active": true, "kinetic_energy": "Te 42%, Cd 38%, Zn 20%"}, {"frequency_cm-1": 133, "symmetry": "A1", "relative_intensity": null, "raman_active": true, "kinetic_energy": "Te 100%"}, {"frequency_cm-1": 134, "symmetry": "E", "relative_intensity": null, "raman_active": true, "kinetic_energy": "Te 100%"}, {"frequency_cm-1": 138, "symmetry": "T2", "relative_intensity": 28, "raman_active": true, "kinetic_energy": "Cd 80%", "motion": "stretches Cd–Te"}, {"frequency_cm-1": 144, "symmetry": "T2", "relative_intensity": 100, "raman_active": true, "kinetic_energy": "Te 55%, Cd 45%", "motion": "stretches Cd–Te"}, {"frequency_cm-1": 154, "symmetry": "T1", "relative_intensity": null, "raman_active": false, "kinetic_energy": "Te 59%, Cd 41%", "motion": "stretches Cd–Te"}, {"frequency_cm-1": 166, "symmetry": "T2", "relative_intensity": 74, "raman_active": true, "kinetic_energy": "Zn 67%, Te 33%", "motion": "stretches Zn–Te"}]}, "structure": {"cell": {"a": 6.406}, "sites": [["Cd", "3c", 0, 0.5, 0.5], ["Zn", "1a", 0, 0, 0], ["Te", "4e", 0.2393, 0.2393, 0.2393]], "relaxed_in": "r²SCAN+rVV10", "starting_structure": "an ordered model of a disordered alloy, made by putting other elements into a structure from the Materials Project or the Crystallography Open Database and relaxing it with the learned potential PET-OMat"}, "ground_state": {"method": "r²SCAN+rVV10", "program": "dft", "energy_above_hull_meV_per_atom": 8, "magnetic_order": "none"}, "notes_on_the_results": {"notes": ["The Born charges, as means over directions and each element's atoms, are 2.20 for Cd, 2.09 for Zn and −2.17 for Te. A flat surface's strongest phonon polariton, at which the permittivity is −1, lies at 179 cm⁻¹."]}, "run_times": {"this_property": ["r²SCAN+rVV10 finite-difference Γ-point phonons with their ground state (8 atoms, 5×5×5 k-mesh): 32 s on 16 vCPUs (AMD EPYC).", "r²SCAN DFPT permittivity and Born charges with their ground state (8 atoms, 5×5×5 k-mesh, 7×7×7 k-mesh for the density and further k-points of its own for the field's response): 44 s on 16 vCPUs (AMD EPYC).", "Together these used 20 vCPU-minutes."]}}